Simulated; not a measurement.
{"formula": "Ba3Gd2O7", "space_group": "I4/mmm", "property": "phonon spectrum", "method": {"name": "harmonic phonons by finite displacements in r²SCAN", "program": "Our DFT code for the forces and phonopy 4.13 for the interpolation, with our own scripts for the force constants and sums", "known_error": "In our tests of r²SCAN, 11 of 136 crystals with a measured structure had an imaginary mode, and in 7 crystals whose lowest mode was at 20i to 73i cm⁻¹, VASP's lay within 9 cm⁻¹ of it."}, "notes": ["The force constants are from frozen waves at 10 distinct wavevectors, on a superlattice that is at least 12 Å across.", "The electrons are smeared by 0.15 eV, which weakens any anomaly that comes from the Fermi surface.", "The zone's boundary is listed only where a wave doubles the cell.", "The k-points can move a metal's low modes far: in our tests a denser mesh raised one by half in one metal, and made a large imaginary one real in another.", "The dispersion's lines are in the reciprocal axes of the conventional cell, and run from Γ up to the wave that doubles the primitive cell.", "A negative frequency is an imaginary one.", "Wavevectors q are in the reciprocal axes of the conventional cell.", "The remaining notes are on the crystal's structure and ground state.", "Without a U, r²SCAN can turn an insulating oxide or halide with moments into a metal.", "r²SCAN can give a metal moments that are too large, or that the real one lacks, and can choose the wrong order."], "caution": "Some of these results are doubtful; see the notes after them.", "structure": {"cell": {"a": 4.403, "c": 22.027}, "sites": [["Ba", "2a", 0, 0, 0], ["Ba", "4e", 0, 0, 0.1847], ["Gd", "4e", 0, 0, 0.4002], ["O", "2b", 0, 0, 0.5], ["O", "4e", 0, 0, 0.2999], ["O", "8g", 0, 0.5, 0.0982]], "relaxed_in": "r²SCAN", "starting_structure": "a calculated one from the Alexandria database"}, "values": {"has_imaginary_modes": true, "most_imaginary_frequency_cm-1": -106, "most_imaginary_at": "q = (1/2, 1/2, 0)", "highest_frequency_cm-1": 619, "optical_frequencies_at_gamma_cm-1": [35, 35, 51, 51, 66, 66, 79, 79, 84, 121, 129, 136, 136, 145, 169, 169, 170, 170, 178, 187, 197, 197, 207, 207, 221, 274, 418, 446, 470, 498, 498, 501, 501], "frequencies_at_zone_boundary_cm-1": {"q = (1/2, 1/2, 0)": [-106, -88, -82, -73, -60, 20, 47, 48, 62, 69, 79, 90, 102, 106, 129, 135, 137, 162, 163, 201, 202, 221, 233, 237, 250, 272, 274, 291, 315, 415, 422, 448, 496, 497, 611, 619], "q = (1/2, 0, 1/2)": [-75, 46, 50, 57, 67, 68, 73, 74, 84, 88, 89, 99, 120, 124, 146, 160, 167, 168, 169, 185, 187, 191, 196, 200, 212, 231, 268, 277, 315, 425, 434, 456, 494, 497, 564, 566], "q = (0, 0, 1)": [31, 31, 38, 38, 41, 41, 66, 70, 70, 71, 71, 77, 98, 129, 141, 141, 148, 162, 162, 173, 173, 177, 188, 198, 198, 208, 208, 208, 265, 427, 446, 495, 498, 498, 501, 501]}, "dispersion_cm-1": {"(ζ, 0, 0)": {"ζ = 0": [0, 0, 0, 35, 35, 51, 51, 66, 66, 79, 79, 84, 121, 129, 136, 136, 145, 169, 169, 170, 170, 178, 187, 197, 197, 207, 207, 221, 274, 418, 446, 470, 498, 498, 501, 501], "ζ = 1/2": [-75, 46, 49, 58, 64, 67, 68, 81, 84, 88, 99, 99, 105, 130, 144, 160, 167, 167, 171, 185, 187, 191, 196, 200, 212, 231, 269, 276, 315, 426, 433, 456, 494, 497, 564, 566], "ζ = 1": [31, 31, 38, 38, 41, 41, 66, 70, 70, 71, 71, 77, 98, 129, 141, 141, 148, 162, 162, 173, 173, 177, 188, 198, 198, 208, 208, 208, 265, 427, 446, 495, 498, 498, 501, 501]}, "(ζ, ζ, 0)": {"ζ = 0": [0, 0, 0, 35, 35, 51, 51, 66, 66, 79, 79, 84, 121, 129, 136, 136, 145, 169, 169, 170, 170, 178, 187, 197, 197, 207, 207, 221, 274, 418, 446, 470, 498, 498, 501, 501], "ζ = 1/4": [-49, 41, 43, 45, 54, 56, 62, 64, 80, 88, 89, 90, 94, 107, 128, 129, 140, 151, 165, 172, 182, 197, 204, 223, 229, 245, 251, 264, 290, 422, 424, 444, 448, 450, 490, 491], "ζ = 1/2": [-106, -88, -82, -73, -60, 20, 47, 48, 62, 69, 79, 90, 102, 106, 129, 135, 137, 162, 163, 201, 202, 221, 233, 237, 250, 272, 274, 291, 315, 415, 422, 448, 496, 497, 611, 619]}, "(0, 0, ζ)": {"ζ = 0": [0, 0, 0, 35, 35, 51, 51, 66, 66, 79, 79, 84, 121, 129, 136, 136, 145, 169, 169, 170, 170, 178, 187, 197, 197, 207, 207, 221, 274, 418, 446, 470, 498, 498, 501, 501], "ζ = 1/2": [19, 19, 36, 36, 38, 48, 48, 67, 67, 76, 76, 86, 110, 130, 139, 139, 145, 165, 165, 172, 172, 178, 187, 197, 197, 207, 207, 216, 266, 424, 447, 485, 498, 498, 501, 501], "ζ = 1": [31, 31, 38, 38, 41, 41, 66, 70, 70, 71, 71, 77, 98, 129, 141, 141, 148, 162, 162, 173, 173, 177, 188, 198, 198, 208, 208, 208, 265, 427, 446, 495, 498, 498, 501, 501]}}, "density_of_states": {"bin_width_cm-1": 40, "percent_of_modes": [4, 19, 12, 11, 13, 9, 6, 3, 0, 0, 5, 7, 4, 2, 1, 0], "percent_imaginary": 3.9}, "mean_frequency_cm-1": null, "zero_point_energy_meV_per_atom": null, "vibrational_entropy_J_per_K_mol_atoms": null, "isochoric_heat_capacity_J_per_K_mol_atoms": null}, "ground_state": {"method": "r²SCAN", "program": "our DFT code", "energy_above_hull_meV_per_atom": 100, "magnetic_order": "ferromagnetic", "kind_of_order_is_decided_in_this_method": false}, "notes_on_the_results": {"notes": ["The imaginary modes weren't calculated again with more k-points, although too few can make one where the bands are steep.", "There are imaginary modes at 7 of the 10 wavevectors that were calculated. The lowest calculated mode is 106i cm⁻¹ at q = (1/2, 1/2, 0). It has 94% of its kinetic energy on O. O moves furthest. So in r²SCAN the crystal would distort at 0 K, but that functional can invent such a mode in a magnetic metal. In our test it gave a stable ferromagnet (hcp Co) a mode of about 250i cm⁻¹ in two codes, where PBEsol has a real one at 266 cm⁻¹.", "The sums over the modes don't count as values, since they need every mode to be real. With every imaginary mode, which is 3.9% of all, taken as a real one of the same size, the sums over the zone give a mean frequency of 202 cm⁻¹, a zero-point energy of 37.6 meV per atom, and at 298 K an entropy of 34.4 and a heat capacity of 22.4 J/(K·mol of atoms). The lowest gap in the spectrum runs from 315 to 414 cm⁻¹.", "It's calculated as a metal, without LO–TO splitting, so if the real crystal has a gap, the top of each band of modes may be too low.", "The forces are those of its calculated ferromagnetic order at 0 K.", "The remaining notes are on the crystal's structure and ground state.", "The magnetic order is undecided, since the lowest states are too close to rank with confidence."]}, "run_times": {"this_property": ["Our DFT code, r²SCAN single point, 76 runs (spin-polarised): from 13 s (12 atoms, 512 k-points) to 12 min (48 atoms, 128 k-points) on 16 vCPUs, summing to 5.3 h.", "phonopy, phonon spectrum and thermal properties from given force constants (12 atoms): 3 s on 4 vCPUs (AMD EPYC).", "phonopy, phonon density of states from given force constants (12 atoms): 3 s on 4 vCPUs (AMD EPYC).", "phonopy, phonon dispersion from given force constants (12 atoms): 2 s on 4 vCPUs (AMD EPYC).", "Together these used 84 vCPU-hours."]}}